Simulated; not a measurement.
{"formula": "Pt3In2Ga2", "space_group": "C2/m", "property": "relaxed structure and formation energy", "method": {"name": "r²SCAN", "program": "our DFT code", "known_error": "On alloys and other crystals with few anions or none in our tests, it missed measured formation enthalpies by 0.05 eV per atom and volumes by 1.5% on average. Its competing phases and elements may have used any of our builds. Put on one zero, their energies agreed within 0.13 meV per atom in nine of ten, but about one magnetic run in fifty ended in another state."}, "notes": ["A learned potential took the relaxation's first steps, and DFT finished it. No distortion of lower symmetry was looked for, except any that an order of spins or orbitals brings, so the crystal may be unstable against one.", "The values with spin–orbit coupling rest on a further run, with no atom moved. All the others leave it out. In our tests on six compounds, our DFT code and VASP differed by 0.01 eV per atom on average in the coupling's effect on the formation energy.", "The hull is built from a list of measured and predicted phases of these elements, in the same method. Most of those were relaxed by a learned potential and then loosely by DFT, which in a few left the potential's cell as it was.", "In our tests the cohesive energies of 22 transition metals missed by 0.4 eV per atom on average, and a compound carries its elements' errors in proportion.", "The states at the Fermi level are averaged over about 0.1 eV.", "A label such as Pt1 counts that element's sites, in the structure's order.", "The formation energy is relative to fcc Pt, tetragonal In and α-Ga.", "Our list of phases has no other structure of this formula, so none was compared."], "values": {"formation_energy_eV_per_atom": -0.598, "energy_above_hull_meV_per_atom": 67, "cohesive_energy_eV_per_atom": 4.53, "band_gap_eV": 0.0, "states_at_fermi_level_per_eV_per_atom": 0.3, "unenhanced_sommerfeld_coefficient_mJ_per_K2_per_mol_of_atoms": 0.7, "density_g_per_cm3": 12.61, "volume_Å3_per_atom": 17.95, "magnetic_order": "none", "formation_energy_with_spin_orbit_eV_per_atom": -0.572, "band_gap_with_spin_orbit_eV": 0.0, "states_at_fermi_level_with_spin_orbit_per_eV_per_atom": 0.3, "dimensions_of_bonding": 3, "is_polar": false, "nearest_neighbours_Å": {"Pt–Ga": 2.53, "Pt–In": 2.7}, "neighbours": {"Pt1": "4 Ga at 2.53 Å, 2 In at 2.70 Å and 2 Pt at 2.75 Å", "Pt2": "3 Ga (2 at 2.63 and 1 at 2.65 Å), 2 Pt at 2.75 and 2.81 Å and 5 In (2 at 2.84, 2 at 2.93 and 1 at 2.97 Å)", "In": "6 Pt at 2.70 to 2.97 Å and 3 In (1 at 3.09 and 2 at 3.21 Å)", "Ga": "5 Pt (2 at 2.53, 2 at 2.63 and 1 at 2.65 Å) and 3 Ga (2 at 2.82 and 1 at 3.10 Å)"}, "shortest_distances_of_other_pairs_Å": {"In–Ga": 3.37}, "lowest_mixture_of_other_formulas": [{"formula": "PtGa", "space_group": "P6_3/mmc", "share_of_atoms": 0.571, "formation_energy_eV_per_atom": -0.708, "structure_is_from": "Alexandria"}, {"formula": "PtIn2", "space_group": "Fm-3m", "share_of_atoms": 0.429, "formation_energy_eV_per_atom": -0.608, "structure_is_from": "the Materials Project"}], "energy_above_that_mixture_meV_per_atom": 67}, "structure": {"cell": {"a": 9.956, "b": 3.988, "c": 7.889, "beta": 126.63}, "sites": [["Pt", "2a", 0, 0, 0], ["Pt", "4i", 0.3413, 0, 0.3042], ["In", "4i", 0.0935, 0, 0.3989], ["Ga", "4i", 0.3262, 0, 0.957]], "relaxed_in": "r²SCAN", "before_relaxation": {"source": "a calculated one from the Alexandria database", "space_group": "C2/m", "cell": {"a": 9.999, "b": 4.035, "c": 7.986, "beta": 126.57}, "sites": [["Pt", "2a", 0, 0, 0], ["Pt", "4i", 0.3416, 0, 0.305], ["In", "4i", 0.093, 0, 0.3977], ["Ga", "4i", 0.3245, 0, 0.9549]]}}, "notes_on_the_results": {"notes": ["No lower state came from starting with parallel spins."]}, "run_times": {"relaxation_and_ground_state": ["The learned potential PET-MAD, first guess at the structure, which DFT may not use (7 atoms): 14 s on 4 vCPUs (AMD EPYC).", "Our DFT code, r²SCAN single point, 4 runs (7 atoms): from 8 s (72 k-points, spin-polarised) to 19 s (288 k-points, spin-polarised, light settings) on 4 vCPUs (AMD EPYC), summing to 56 s.", "Our DFT code, r²SCAN single point (7 atoms, 768 k-points): 13 s on 16 vCPUs (AMD EPYC).", "Our DFT code, r²SCAN relaxation, 2 runs (7 atoms): 12 s (300 k-points, 6 steps) and 17 s (768 k-points, 5 steps) on 16 vCPUs (AMD EPYC).", "Our DFT code, r²SCAN single point with band energies (7 atoms, 375 k-points, bands at 477 k-points): 17 s on 16 vCPUs (AMD EPYC).", "Our DFT code, r²SCAN single point with density of states (7 atoms, 192 k-points, 1,536-point k-mesh for the density of states): 9 s on 16 vCPUs (AMD EPYC).", "Our DFT code, r²SCAN+SOC single point with density of states (7 atoms, 192 k-points, 1,536-point k-mesh for the density of states): 39 s on 16 vCPUs (AMD EPYC).", "Together these used 33 vCPU-minutes."]}}